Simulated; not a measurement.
{"formula": "CuAgZn2", "space_group": "P4/mmm", "property": "Bader charges", "method": {"name": "r²SCAN, with Bader's analysis of the density", "program": "our DFT code", "known_error": "In our tests on over 100 crystals, our DFT code's and VASP's mean charges of an element differed by 0.01 e in the median, and by about 0.3 e at most, in perchlorates, where our DFT code's match a calculation with all the electrons."}, "notes": ["A Bader charge is not an oxidation state: in a salt it's usually smaller, and in an alloy it also counts how the atoms share the space.", "Our own script averages the atoms' charges, and gives any maximum of the density on a bond between two like atoms of a non-metal or metalloid to those atoms.", "Electrons between the atoms, as in an electride, count as an atom's unless the density has a maximum there."], "caution": "The crystal's structure or ground state is in some doubt; see the notes after the results.", "values": {"mean_charges_e": {"Cu": -0.1, "Ag": -0.35, "Zn": 0.23}, "mean_basin_volumes_Å3": {"Cu": 13.4, "Ag": 17.0, "Zn": 12.9}}, "structure": {"cell": {"a": 3.979, "c": 3.547}, "sites": [["Cu", "1a", 0, 0, 0], ["Ag", "1c", 0.5, 0.5, 0], ["Zn", "2e", 0, 0.5, 0.5]], "relaxed_in": "r²SCAN", "starting_structure": "a calculated one from the Alexandria database"}, "ground_state": {"method": "r²SCAN", "program": "our DFT code", "energy_above_hull_meV_per_atom": 67, "magnetic_order": "none"}, "notes_on_the_results": {"notes": ["The remaining notes are on the crystal's structure and ground state.", "Another structure of this formula, one from Alexandria in space group P4/mmm too but with its atoms arranged differently, lies 43 meV per atom below the crystal."]}, "run_times": {"this_property": ["Our DFT code, r²SCAN single point with Bader charges (4 atoms, 3,718 k-points): 21 s on 4 vCPUs (Intel Xeon)."]}}